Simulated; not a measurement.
{"film": "NiSi", "face": "NiSi(111)", "precursor": "Ni(EtCp)2", "co_reactants": ["SiH2Cl2"], "abbreviations": {"EtCpH": "1-ethylcyclopentadiene, C7H10", "EtCp": "ethylcyclopentadienyl, C7H9"}, "about": "A calculated cycle of thermal atomic layer deposition (ALD), in growth on one face of the film itself, so it says nothing of nucleation on another material. Its values are calculated, and use a measurement only where they say so. The precursor and the process may never have been tried, and volatility wasn't calculated. * marks an adsorbed species, (g) a gas and (s) a solid. Formulas show which atoms are joined, and no multiple bonds.", "caveat": "In rev-vdW-DF2's tests of this slab with Cl, CO and an adatom, a finer k-mesh than the energies' moved an energy of adsorption by up to 0.01 eV (0.8%), a wider cell (where the site was the same) by 0.009 eV (0.7%), and more held layers by 0.03 eV (2.3%), where the percentages are of those energies' mean size.", "series": ["Thermal ALD on NiSi(111) with SiH2Cl2, in which the metal's precursor changes", "Thermal ALD on NiSi(111) from Ni(EtCp)2, in which the co-reactant changes", "Thermal ALD from Ni(EtCp)2 and SiH2Cl2, in which the film or its face changes"], "conditions": "Ni(EtCp)2 at 10 Pa for 2 s, then SiH2Cl2 at 100 Pa for 10 s, each followed by 5 s in vacuum.", "method": {"slab": "The slab was cut from the crystal at rev-vdW-DF2's lattice (a = 5.156, b = 3.364, c = 5.600 Å), and is 8.2 Å thick, with its lowest 57% of atoms held and Ni and Si outermost. In rev-vdW-DF2 it had the lowest surface energy, by only 1 to 3%, of 39 endings of 9 low-index faces that aren't polar, each in its smallest cell, at chemical potentials midway between those of the film's equilibria with its two neighbouring solids.", "dft": "Plane-wave PAW DFT in our DFT code. Each adsorbed fragment and each step was calculated alone on a slab about 11 to 14 Å wide. Learned potentials proposed poses and paths, and rev-vdW-DF2 gave the structures and the adsorbates' harmonic vibrations. r²SCAN+rVV10, optB88-vdW and RPBE are single points on those. optB88-vdW is close kin to rev-vdW-DF2, so their agreement shows little. RPBE has no dispersion, and can leave a molecule unbound on those structures, which acts as a false barrier to its landing, so its kinetics means little for bulky precursors.", "network": "The steps were listed by rule: the loss of each ligand, the scissions of small fragments, chosen transfers of H and of ligands, and the ways to volatile products. A step outside that list may be faster. A metal complex or silane that any of our cycles doses is taken only in the pose in which it lands, even where a step makes it on the face. Some have a form that is lower by 0.2 to about 2 eV, so such a step can be far too slow. A larger ligand breaks down only by the one or two routes that a rough search with the learned potential PET-MAD found easiest, and takes H in one order. That choice matters: for one Ru precursor, adding other cycles' carbon fragments cut the growth 7 to 600 times, and the precursor's own deposition thousands of times.", "rates": "Harmonic transition-state theory, on the adsorbates' own modes less a saddle's lowest, with those under 50 cm⁻¹ raised to that, and ideal gases with their full entropy. There's no tunnelling, and equivalent paths count once. Diffusion and a molecule's landing in its adsorbed state are assumed to have no barrier. An atom joins or leaves a solid, with no barrier, as a bare adatom. On a flat face a lone one usually lies well above the solid, so the last ligand may leave more easily at a real step or island. A metal atom can also do so with one of the face's O, as at a kink, and in a further run with one halogen. Either can give etching, which may or may not be real. Where DFT's layers of a compound film's own elements, or of Al or Zn, gather into islands, atoms also pass straight between those and the solids, which can speed etching as well as growth, though a step's values are a lone adatom's. Other atoms first have to leave theirs.", "simulation": "Our own mean-field rate equations, with 15 sites a nm² and nothing fitted to measurements, ran from the clean face for up to 100 cycles. Residues can go on building up for thousands, so even a growth that isn't marked as still changing may later fall, or stop. By-products never return, one with a metal, Si or B but no C or H leaves no faster than its vapour pressure in that functional allows (where it isn't also a reactant, and the calculated solids and 100 Pa of O2 can make it up; RPBE's is often many powers of ten above the others', and can give false etching), and the face keeps its structure. In a cycle, residues stay on top and block the face, and a solid that their chemical potentials favour is only noted. The precursor was also run by itself, on the steps that all its cycles on this face share, and once more with its metal's carbides, nitrides, oxides and phosphides free to grow and one atomic layer of the film within reach. Any carbon of its own can also become graphite, with no barrier, in a third such run, and in no other. In those three its own O, and its N except on a nitride, are crowded as its other fragments are. No other solid has a surface of its own, so the model can miss the growth of an oxide that ends a real window. The cycles ended sooner only where they repeated exactly, or were very slow to integrate. Any others are marked as still changing if their deposit varied by over 5% plus 0.005 atoms a nm² in the last 30, unless they swing. A swing's mean can depend on the time steps. The metal and each calculated compound of the film's two elements can grow, with no barrier to nucleation or to mixing, though a bare metal atom reaches a compound only through its pure solid, and one atomic layer of the earlier film can react in each cycle, or in the whole of a reactant's run by itself. Many windows rest on that depth. Si or B that nothing takes up stays adsorbed, so its dose limits itself by assumption. Bare foreign adatoms that are under 1e-20 a site name no solid, unless the face also holds islands of them, or bare carbon chains.", "crowding": "A fragment's binding weakens as in DFT's layers of it, or of one with the same two or more atoms other than H, and steeply beyond the densest, which a small cell can make too sharp for a large ligand. Any other, and NH3, is raised by the layer's spreading pressure times its van der Waals footprint, and if it's volatile by at most its binding. Any attraction in DFT's layers is left out, unless single atoms gather into islands. A gas with a calculated vapour pressure counts as volatile above 1e-4 Pa, a sharp switch that can itself start or stop the growth. Only this cycle's own layers lend their curves, so another cycle on this face may crowd the same fragment differently. A molecule that may lie on top of the layer takes almost no room, so one that evaporates slowly can pile up past a layer. A metal complex's saddle is raised as its reactants are, and any other by the mean of its two sides. There are no hydrogen bonds between unlike species, so NH3 and H2O are hindered too much. In 5678 of our rev-vdW-DF2 calculations of a fragment or a saddle in a layer of another, made after this rule was chosen, the mean rise was 0.52 eV, and 0.80 eV by this rule, whose mean error was 0.50 eV (77% of the rises' mean size). 40% of those layers were of O, CO, Cl or F, and 75% on pure metals. A full layer can jam, since a step's products need their whole size in it, which can give a false lack of growth. Growth can be very sensitive to those sizes: making one residue 7% smaller cut one cycle's a hundredfold, and giving fragments that differ only in H their own sizes, in place of one, moved some onsets by over 200 K, in several functionals alike. The model also assumes that H crowds only H, that bare metal atoms crowd only each other, that a co-reactant's own O, N, halogen, Si, B, Al or Zn species crowd only each other (but for O beside a halide or oxide precursor), and that all the rest crowd each other. In DFT's layers those groups do crowd each other. The assumption stands in for a real layer's defects and for reactions on top of it, so the groups' amounts can add up to more than a real face holds. One further run has a single group. Where a layer was calculated in two cells, and its lone fragment binds more strongly in the wider one than in the narrower, that gain is left out, as is any smaller repulsion."}, "checks_against_measurements": ["This model missed our pass mark against published processes (70% of each outcome right, and temperatures within 50 K, better than guessing their median and 75% in order). So did an earlier version, whose cases guided its changes. It ran at its own doses, on flat faces, and is fitted to no case, but wasn't built blind to any. Growth counted, self-limited or not, at any temperature that the paper tried, unless one foreign solid stayed favoured. The figures are rev-vdW-DF2's. Its new cases are too few for a pass. Of 6 processes that grew the metal, it grew it in 3, but all of those are just old cases with one more dose. In 6 that grew an oxide or a nitride, it grew no metal, but nothing else either. For 7 precursors, its temperatures of decomposition were a mean 219 K from the published ones (42% of the absolute temperature; +162 K with its sign), or 120 K (23%; +40 K) if their carbon can become graphite, against 85 K for guessing their median. Many of the published ones are only upper bounds, and one is disputed. On the old cases, which are no test of the changes, it grew the metal in 19 of the 24 that did (RPBE in 4, and rev-vdW-DF2 in 2 if every adsorbate crowds every other), and wrongly in 3 of the 11 that didn't. It was off by 78 K (16%; +58 K) in 18 lowest reported temperatures of growth, against 47 K for guessing, and by 267 K (50%; +255 K) in 8 of decomposition, or 126 K (24%; +37 K) with graphite, against 86 K. Temperatures outside 50 to 650 °C count as those ends, and without graphite 9 of the 15 precursors didn't decompose below 650 °C. Most of the processes that grew the metal burn the ligands of Ru, Rh or Ir, and none confirms the model's growth from a chloride, or of a silicide or an aluminide.", "Against the tabulated enthalpies of 26 whole reactions of 12 precursors (halides, carbonyls and RuO₄), for each molecule of precursor, the mean absolute error was 1.57 eV (47% of the mean size) in rev-vdW-DF2, 1.59 (47%) in r²SCAN+rVV10, 1.94 (57%) in optB88-vdW and 1.76 (52%) in RPBE. Every one was too far uphill in every method, so the methods' spread doesn't show this error. VASP repeated three of them in all but RPBE, and was a further 0.05 to 0.36 eV uphill (2% to 13% of the error). In rev-vdW-DF2, 93 differences between them of over 0.3 eV (5.1 on average) were 15% off, and 95% had the right sign. So rev-vdW-DF2 missed our pass mark (0.5 eV and 15%). For 3 that burn two precursors' ligands, the mean absolute error was 5.53 eV (8.9% of the mean size) in rev-vdW-DF2, 4.46 (7.1%) in r²SCAN+rVV10, 5.67 (9.1%) in optB88-vdW and 4.88 (7.8%) in RPBE. So rev-vdW-DF2 missed our pass mark (the same).", "Against 15 barriers of small molecules on Ru, Rh, Ir and NiAl, derived from measurements (three are those of functionals that match molecular beams, one of them RPBE), the mean absolute error was 0.41 eV (46% of the mean size) in rev-vdW-DF2, 0.50 (55%) in r²SCAN+rVV10, 0.35 (39%) in optB88-vdW and 0.16 (18%) in RPBE. On average rev-vdW-DF2 put the 7 from the gas 0.56 eV (77%) too low, the 5 splittings on the surface 0.29 eV (31%) too low and the 3 recombinations 0.28 eV (22%) too high. In rev-vdW-DF2, 29 differences between them of over 0.2 eV (0.87 on average) were 58% off, and 86% had the right sign. So rev-vdW-DF2 missed our pass mark (0.2 eV and 25%, with differences under 50% off and 85% right in sign). RPBE met it. Trends between faces are barely tested. No measured case had a halogen, a precursor or a large ligand, or was on Mo or a silicide.", "Against 9 binding energies of H, O and small molecules on Ru, Rh and Ir, derived from measurements, the mean absolute error was 0.33 eV (29% of the mean size) in rev-vdW-DF2, 0.49 (43%) in r²SCAN+rVV10, 0.33 (29%) in optB88-vdW and 0.29 (25%) in RPBE. In rev-vdW-DF2, all of them were too strong. RPBE's error is mostly that of NH₃ and two alkanes, which it binds too weakly or not at all. In rev-vdW-DF2, 7 differences between them of over 0.2 eV (0.61 on average) were 25% off, and 100% had the right sign. So rev-vdW-DF2 missed our pass mark (0.2 eV and 25%, with differences under 50% off and 85% right in sign). Trends between faces are barely tested. No measured case had a halogen, a precursor or a large ligand, or was on Mo or a compound."], "this_network": {"fragments": 86, "steps": {"with a saddle": 109, "with no saddle on their lowest proposed path": 2, "with an estimated top": 3, "dropped, since a fragment of theirs falls apart by itself": 1}, "layers": 13}, "how_steps_are_given": "Each functional's list is the reaction energy and the barrier (electronic, in eV), and log10 of the rate constant per second at 200, 300 and 400 °C. All are for the bare face, and count from reactants that lie apart, so crowding changes them. A rate is the constant times each reactant's coverage, and a landing's is for one site at its dose's pressure. The bonds and the prefactor are rev-vdW-DF2's, and the prefactor goes with the electronic barrier at 300 °C. The lists of fastest steps rank only scissions, chosen transfers and desorption, and not additions or most other reverse steps, which may be faster.", "cycle": {"simulation": "rev-vdW-DF2's at 325 °C", "outcome": "unlimited growth, off the film's composition, with solid C favoured", "its last cycle's balance for each Ni atom, to two figures, without traces but with side reactions, which an endless supply of gas can make huge": "0.018 Ni3Si(s) + Ni(EtCp)2(g) → Ni(s) + 2 cyclo[C(CHCH3)CHCHCHCH](g) + H2(g)", "route": "One closed route along that cycle's net flows, for one unit of Ni. Others run beside it, so its net reaction needn't be the balance. On balance this route takes up no SiH2Cl2.", "net": {"reaction": "Ni(EtCp)2(g) → Ni(s) + 2 cyclo[C(CHCH3)CHCHCHCH](g) + H2(g)", "electronic energy, and free energy at 200, 300 and 400 °C with each gas at 1 bar, in eV": {"rev-vdW-DF2": [1.43, -0.26, -0.55, -0.84], "r²SCAN+rVV10": [2.06, 0.37, 0.08, -0.21], "optB88-vdW": [1.38, -0.32, -0.61, -0.9], "RPBE": [1.06, -0.63, -0.93, -1.22]}, "agreement": "The functionals disagree on the sign at 300 °C, where they differ by up to 1.01 eV, or 186% of its mean size.", "by_other_methods": {"about": "Enthalpy at 298 K, partly from measurement. The gases and the solid's free atoms are in each method, in Gaussians, with rev-vdW-DF2's vibrations. The atoms condense by their elements' measured enthalpies of sublimation (CRC Handbook, 2000), and a compound forms from its elements in rev-vdW-DF2. It has no spin–orbit coupling, whose lowering of a heavy atom would put deposition further downhill. No rate or simulation uses it. Against the tabulated enthalpies of 12 reductions of gaseous halides and oxides by H₂, the mean absolute error was 0.46 eV (20% of the mean size) in ωB97M-V, 0.55 (23%) in ωB97M(2) and 0.35 (15%) in CCSD(T). So ωB97M-V missed our pass mark (0.5 eV and 15%). On the 26 reactions by which the slabs' methods were checked, the mean absolute error was 0.72 eV (21% of the mean size) in ωB97M-V, 0.85 (25%) in ωB97M(2) and 0.32 (9.4%) in CCSD(T). On the 3 that burn ligands, the mean absolute error was 1.68 eV (2.7% of the mean size) in ωB97M-V, 1.68 (2.7%) in ωB97M(2) and 0.32 (2.1%) in CCSD(T) (on the 1 that gave a value). No scored case had Rh or Ir. The double hybrid ωB97M(2) can break down on Ni and Co complexes: it gives 4.0 eV for Ni(CO)4 → Ni + 4 CO, over twice CCSD(T)'s 1.9. No scored case had Co.", "enthalpy_at_25_°C_eV": {"ωB97M-V": 1.56, "ωB97M(2)": 2.49}}}, "doses": [{"dose": "Ni(EtCp)2", "sum": "Ni(EtCp)2(g) → Ni(s) + 2 cyclo[C(CHCH3)CHCHCHCH](g) + H2(g)", "steps": [{"step": "Ni(EtCp)2(g) → Ni(EtCp)2*", "rev-vdW-DF2": [-2.15, 0.0, 3.7, 3.7, 3.6], "r²SCAN+rVV10": [-2.03, 0.0, 3.7, 3.7, 3.6], "optB88-vdW": [-2.21, 0.0, 3.7, 3.7, 3.6], "RPBE": [-0.59, 0.0, 1.8, 0.9, 0.3]}, {"step": "Ni(EtCp)2* → Ni(cyclo[C(CHCH3)CHCHCHCH])(EtCp)* + H*", "rev-vdW-DF2": [-1.63, 0.95, 4.9, 6.5, 7.6], "r²SCAN+rVV10": [-1.93, 1.0, 4.3, 6.0, 7.2], "optB88-vdW": [-1.55, 0.94, 4.9, 6.5, 7.6], "RPBE": [-0.31, 0.81, 6.3, 7.6, 8.5], "bonds_at_the_saddle": "C–H 1.68 Å", "log10_prefactor": 14.8}, {"step": "Ni(cyclo[C(CHCH3)CHCHCHCH])(EtCp)* → Ni(EtCp)* + cyclo[C(CHCH3)CHCHCHCH]*", "rev-vdW-DF2": [-1.09, 8.9, 9.8, 10.5], "r²SCAN+rVV10": [-1.11, 0.67, 7.1, 8.4, 9.3], "optB88-vdW": [-1.11, 0.32, 10.8, 11.5, 11.9], "RPBE": [-1.63, 0.0, 13.0, 13.1, 13.1], "bonds_at_the_saddle": "Ni–C 2.87 Å", "log10_prefactor": 14.3}, {"step": "Ni(EtCp)* → Ni(cyclo[C(CHCH3)CHCHCHCH])* + H*", "rev-vdW-DF2": [-0.65, 0.71, 6.5, 7.6, 8.4], "r²SCAN+rVV10": [-0.82, 0.72, 6.5, 7.6, 8.4], "optB88-vdW": [-0.63, 0.7, 6.6, 7.7, 8.5], "RPBE": [-0.5, 0.73, 6.4, 7.5, 8.3], "bonds_at_the_saddle": "C–H 1.80 Å", "log10_prefactor": 13.9}, {"step": "Ni(cyclo[C(CHCH3)CHCHCHCH])* → Ni* + cyclo[C(CHCH3)CHCHCHCH]*", "rev-vdW-DF2": [0.47, 1.0, 1.8, 3.7, 5.0], "r²SCAN+rVV10": [0.54, 1.02, 1.7, 3.5, 4.9], "optB88-vdW": [0.46, 0.99, 2.0, 3.8, 5.1], "RPBE": [0.53, 1.18, 0.0, 2.1, 3.7], "bonds_at_the_saddle": "Ni–C 2.14 Å", "log10_prefactor": 12.5}, {"step": "cyclo[C(CHCH3)CHCHCHCH]* → cyclo[C(CHCH3)CHCHCHCH](g)", "times": "2", "rev-vdW-DF2": [2.38, 2.38, -5.8, -1.5, 1.5], "r²SCAN+rVV10": [2.71, 2.71, -9.3, -4.4, -1.0], "optB88-vdW": [2.36, 2.36, -5.5, -1.3, 1.7], "RPBE": [0.95, 0.95, 9.5, 11.1, 12.2], "log10_prefactor": 19.5}, {"step": "2 H* → H2*", "rev-vdW-DF2": [1.15, 1.33, -0.4, 2.0, 3.7], "r²SCAN+rVV10": [1.43, 1.52, -2.3, 0.4, 2.3], "optB88-vdW": [1.15, 1.39, -1.0, 1.5, 3.2], "RPBE": [1.08, 1.35, -0.6, 1.8, 3.5], "bonds_at_the_saddle": "H–H 0.88 Å", "log10_prefactor": 13.7}, {"step": "H2* → H2(g)", "rev-vdW-DF2": [0.07, 0.07, 10.9, 10.9, 10.8], "r²SCAN+rVV10": [0.06, 0.06, 11.0, 11.0, 10.9], "optB88-vdW": [0.08, 0.08, 10.7, 10.7, 10.7], "RPBE": [-0.02, 0.0, 11.8, 11.6, 11.4], "log10_prefactor": 11.5}, {"step": "Ni* → Ni(s)", "reaction_energy_eV": {"optB88-vdW": 0.49, "RPBE": 0.59}}]}]}, "competing_reactions": {"fastest_steps_of_each_reactant_and_ligand": {"Ni(EtCp)2*": [{"step": "Ni(EtCp)2* → Ni(cyclo[C(CHCH3)CHCHCHCH])(EtCp)* + H*", "values": "as above"}, {"step": "Ni(EtCp)2* → Ni(EtCp)* + (EtCp)*", "note": "Its top isn't a converged saddle, but is held where a learned potential's was.", "rev-vdW-DF2": [-2.84, 4.9, 6.2, 7.1], "r²SCAN+rVV10": [-3.13, 0.49, 7.8, 8.5, 9.1], "optB88-vdW": [-2.74, 0.78, 4.8, 6.1, 7.0], "RPBE": [-2.06, 1.32, -1.0, 1.3, 2.9], "log10_prefactor": 12.9}, {"step": "Ni(EtCp)2* → Ni(EtCp)2(g)", "rev-vdW-DF2": [2.15, 2.15, -1.7, 2.1, 4.8], "r²SCAN+rVV10": [2.03, 2.03, -0.4, 3.2, 5.7], "optB88-vdW": [2.21, 2.21, -2.4, 1.6, 4.3], "RPBE": [0.59, 0.59, 13.0, 13.1, 13.1], "log10_prefactor": 21.0}], "SiH2Cl2*": [{"step": "SiH2Cl2* → SiH2Cl2(g)", "rev-vdW-DF2": [0.4, 0.4, 12.0, 12.5, 12.9], "r²SCAN+rVV10": [0.42, 0.42, 11.8, 12.3, 12.7], "optB88-vdW": [0.49, 0.49, 11.0, 11.7, 12.2], "RPBE": [-0.21, 0.0, 13.0, 13.1, 13.1], "log10_prefactor": 16.0}, {"step": "SiH2Cl2* → SiHCl2* + H*", "rev-vdW-DF2": [-1.27, 0.18, 9.8, 10.1, 10.3], "r²SCAN+rVV10": [-1.47, 0.16, 10.0, 10.3, 10.5], "optB88-vdW": [-1.24, 0.27, 8.9, 9.4, 9.7], "RPBE": [-1.21, 0.28, 8.8, 9.3, 9.6], "bonds_at_the_saddle": "Si–H 1.56 Å", "log10_prefactor": 11.7}, {"step": "SiH2Cl2* → SiH2Cl* + Cl*", "note": "In DFT further bonds parted beyond its top.", "rev-vdW-DF2": [-1.33, 0.32, 8.8, 9.3, 9.7], "r²SCAN+rVV10": [-1.51, 0.27, 9.3, 9.8, 10.1], "optB88-vdW": [-1.31, 0.41, 7.9, 8.6, 9.1], "RPBE": [-1.21, 6.8, 7.7, 8.3], "bonds_at_the_saddle": "Si–Cl 2.07 Å", "log10_prefactor": 12.2}], "(EtCp)*": [{"step": "(EtCp)* → cyclo[C(CHCH3)CHCHCHCH]* + H*", "rev-vdW-DF2": [0.12, 1.3, 1.0, 3.1, 4.7], "r²SCAN+rVV10": [0.09, 1.44, -0.4, 1.9, 3.6], "optB88-vdW": [0.08, 1.36, 0.4, 2.7, 4.2], "RPBE": [0.12, 1.44, -0.4, 2.0, 3.7], "bonds_at_the_saddle": "C–H 2.04 Å", "log10_prefactor": 14.6}]}, "the_precursor_alone": {"about": "One dose and purge of the precursor on the clean face at 400 °C, in rev-vdW-DF2's simulation.", "gases_given_off_less_taken_up_per_nm2": {"cyclo[C(CHCH3)CHCHCHCH](g)": 47, "H2(g)": 24, "Ni(EtCp)2(g)": -24, "EtCpH(g)": 0.0059}, "left_on_each_nm2": {"Ni*": 7.6, "Ni(cyclo[C(CHCH3)CHCHCHCH])*": 2.3}, "one_of_its_routes": "Ni(EtCp)2(g) → Ni* + 2 cyclo[C(CHCH3)CHCHCHCH](g) + H2(g)", "steps": [{"step": "Ni(EtCp)2(g) → Ni(EtCp)2*", "values": "as above"}, {"step": "Ni(EtCp)2* → Ni(cyclo[C(CHCH3)CHCHCHCH])(EtCp)* + H*", "values": "as above"}, {"step": "Ni(cyclo[C(CHCH3)CHCHCHCH])(EtCp)* → Ni(EtCp)* + cyclo[C(CHCH3)CHCHCHCH]*", "values": "as above"}, {"step": "Ni(EtCp)* → Ni(cyclo[C(CHCH3)CHCHCHCH])* + H*", "values": "as above"}, {"step": "Ni(cyclo[C(CHCH3)CHCHCHCH])* → Ni* + cyclo[C(CHCH3)CHCHCHCH]*", "values": "as above"}, {"step": "cyclo[C(CHCH3)CHCHCHCH]* → cyclo[C(CHCH3)CHCHCHCH](g)", "times": "2", "values": "as above"}, {"step": "2 H* → H2*", "values": "as above"}, {"step": "H2* → H2(g)", "values": "as above"}]}, "by_thermodynamics": {"about": "Each reactant's most favourable overall reaction by itself or with the film, whatever its rate, among the calculated solids and this network's gases, by rev-vdW-DF2's free energy at 300 °C.", "Ni(EtCp)2": {"reaction": "29 NiSi(s) + Ni(EtCp)2(g) → 15 Ni2Si(s) + 14 SiC(s) + 9 H2(g)", "electronic energy, and free energy at 200, 300 and 400 °C with each gas at 1 bar, in eV": {"rev-vdW-DF2": [-4.05, -9.72, -10.52, -11.3], "r²SCAN+rVV10": [-5.34, -11.01, -11.81, -12.59], "optB88-vdW": [-5.09, -10.76, -11.56, -12.34], "RPBE": [-0.19, -5.87, -6.67, -7.44]}, "agreement": "The functionals agree on the sign at 300 °C, where they differ by up to 5.14 eV, or 51% of its mean size."}, "SiH2Cl2": {"reaction": "1/2 NiSi(s) + SiH2Cl2(g) → 1/2 NiSi2(s) + 1/2 SiCl4(g) + H2(g)", "electronic energy, and free energy at 200, 300 and 400 °C with each gas at 1 bar, in eV": {"rev-vdW-DF2": [-0.1, -0.29, -0.32, -0.35], "r²SCAN+rVV10": [-0.14, -0.33, -0.36, -0.39], "optB88-vdW": [-0.02, -0.21, -0.24, -0.28], "RPBE": [0.04, -0.15, -0.18, -0.21]}, "agreement": "The functionals agree on the sign at 300 °C, where they differ by up to 0.18 eV, or 65% of its mean size."}}, "decomposition_in_the_gas": {"method": "Single points in Gaussian bases in our DFT code, on PBE0-D3(BJ) structures, for the single steps that a search with the learned potential OrbMol-v2 found likeliest. Saddles have transition-state theory's rates, and bonds that break without one a ceiling, from rejoining at every collision. The rates are for 10 Pa of the vapour in 100 Pa of N2, and are forward ones alone, so less is lost where the products rejoin. Surfaces, chains and routes of several steps aren't counted, and can be far faster. Against 5 measured rates of silanes' and aluminium alkyls' eliminations at high pressure, the rates were off by a mean factor of 18.1 in ωB97M-V, 19.8 in PBE0-D3(BJ) and 86.0 in r²SCAN-D4. As free-energy barriers, in ωB97M-V, 8 differences between them of over 0.2 eV (0.68 on average) were 29% off, and 100% had the right sign. So ωB97M-V missed our pass mark (tenfold, with differences under 50% off and 85% right in sign). No transition metal's rate was checked, nor the slowing at low pressure. These rates aren't in the simulation.", "Ni(EtCp)2": {"fastest_at_400_°C": "Ni(EtCp)2 → NiH(EtCp) + cyclo[C(CHCH3)CHCHCHCH]", "log10 of a ceiling on the calculated channels' forward rate per second at 200, 300 and 400 °C": {"ωB97M-V": [-12.8, -8.1, -4.6], "PBE0-D3(BJ)": [-11.4, -7.0, -3.7], "r²SCAN-D4": [-8.5, -4.0, -0.8], "ωB97M(2)": [-11.2, -6.0, -2.4]}}, "SiH2Cl2": {"fastest_at_400_°C": "SiH2Cl2 → SiHCl + HCl", "log10 of the calculated channels' forward rate per second at 200, 300 and 400 °C": {"ωB97M-V": [-18.9, -13.3, -9.4], "PBE0-D3(BJ)": [-17.4, -12.1, -8.4], "r²SCAN-D4": [-18.2, -12.7, -8.9], "ωB97M(2)": [-19.7, -14.0, -10.0], "CCSD(T)": [-19.3, -13.6, -9.7]}}}}, "simulated_growth": {"about": "Simulated every 25 °C. Growth is the metal's atoms a nm² in the last cycle, and counts from 0.15. It's unlimited, as in chemical vapour deposition, if it's over 30 or if a dose of the precursor by itself still deposits over a quarter as much after 200 to 1,900 s of it, on the shared steps, which lack any traps or routes that this cycle's add. That deposit may then still be changing, by tenfold or more. What one reactant deposits otherwise is named at about that share, and etching is a net loss of the metal. Such rates assume an endless supply of gas. Self-limited growth needn't be saturated, since the cycle may clear the residues that stop a reactant by itself. A window is where growth is self-limited, the metal's share of the deposit is within 9 at.% of the film's, the precursor doesn't go on depositing with its residues, and no foreign solid is named. One is named only if it's favoured at the end of every dose (in unlimited growth, of the precursor's), among the elements and the incomplete set of compounds, nearly all binary, that were calculated. The face also has to hold over one atom a nm² of each of its foreign elements, even if only in whole ligands, so a solid may be favoured within a window too. Of several, the one that gains most for each of its atoms is named, though another may be more stable. All four functionals put every checked deposition from a halide, a carbonyl or RuO4 too far uphill, by about half of its enthalpy's mean size, so a lack of growth, or etching, may be false even where they agree.", "doubt": "Any metal from the precursor by itself grows at this compound face's rates, though it would soon cover the face, so such growth may be false. The precursor's carbon has no sink in the model's main runs, so any that stays shuts the face, and limits the growth by assumption. A lack of deposition by the precursor alone, or a window's upper end, is therefore no sign that it's stable. In the other limit, if its carbon can also become graphite with no barrier, which may be too easy, the precursor alone first goes on depositing at 325 °C in rev-vdW-DF2. Only bare C atoms and chains become graphite, so any other fragments can jam the face, and delay that by over 100 K. Growth counts as self-limited at 525 to 650 °C in r²SCAN+rVV10, though it's unlimited at a lower temperature. Only thresholds tell the two apart, so it may still rise in step with the dose.", "rev-vdW-DF2": {"outcomes": {"50 to 175 °C": "no growth of NiSi", "200 °C": "no growth of NiSi, with solid C favoured", "225 °C": "no growth of NiSi", "250 to 300 °C": "no growth of NiSi, with solid C favoured", "325 to 550 °C": "unlimited growth, off the film's composition, with solid C favoured", "575 to 650 °C": "unlimited growth, off the film's composition, with solid C favoured; the precursor by itself deposits more if its residues can form Ni3C (which is unstable to its elements at 300 °C, and so stands for an impure film)"}, "°C": [100, 150, 200, 250, 300, 350, 400], "Ni in a cycle": [0, 0, 0.0076, 0, 0.075, 0.54, 3.0], "Si in a cycle": [0, 0, 0, 0, 0, 0, 0], "Ni from the precursor alone, with no sink for its carbon": [0.018, 0.018, 0.013, 0, 0.075, 0.55, 3.0], "Ni from the precursor alone, if its residues can form solids, and its carbon graphite, with no barrier": [0.018, 0.018, 0.013, 0, 0.075, 0.55, 3.0], "still_changing_in_the_last_cycle": "50, 150, 225 and 275 °C", "earlier_cycles_that_did_grow_where_the_last_doesn't,_if_ten_or_more": {"150 °C": 26, "175 °C": 14}, "C left in broken ligands by its first dose": [15, 16, 17, 17, 17, 17, 16], "at_300_°C_where_the_cycles_give_no_growth": {"left_on_each_nm2": {"Ni*": 7.8, "NiCl*": 4.6, "Ni(cyclo[C(CHCH3)CHCHCHCH])*": 2.3, "NiCl2*": 0.09}, "most_limiting_step": "cyclo[C(CHCH3)CHCHCHCH]* → cyclo[C(CHCH3)CHCHCHCH](g), in the dose and purge of Ni(EtCp)2. Its barrier on the bare face is 2.38 eV. Made ten times faster both ways, it raises the growth a few cycles later from 0.075 to 0.26, the most of 7 tried that pile up no residue. Over the last 20 of 200 more cycles the mean growth is 0.26 with that haste, and 0.075 without."}}, "r²SCAN+rVV10": {"outcomes": {"50 to 175 °C": "no growth of NiSi", "200 °C": "no growth of NiSi, with solid SiC favoured", "225 °C": "no growth of NiSi", "250 to 425 °C": "no growth of NiSi, with solid C favoured", "450 to 475 °C": "unlimited growth, off the film's composition, with solid C favoured", "500 °C": "unlimited growth, off the film's composition, with solid C favoured; the precursor by itself deposits more if its residues can form Ni3C (which is unstable to its elements at 300 °C, and so stands for an impure film)", "525 to 550 °C": "self-limited growth, off the film's composition, with solid C favoured; the precursor by itself deposits more if its residues can form Ni3C (which is unstable to its elements at 300 °C, and so stands for an impure film)", "575 to 600 °C": "self-limited growth, with solid C favoured; the precursor by itself deposits more if its residues can form Ni3C (which is unstable to its elements at 300 °C, and so stands for an impure film)", "625 to 650 °C": "self-limited growth, with solid C favoured; a dose converts or removes nearly all of the main solid within reach, so the amounts may depend on that assumed depth; the precursor by itself deposits more if its residues can form Ni3C (which is unstable to its elements at 300 °C, and so stands for an impure film)"}, "°C": [100, 150, 200, 250, 300, 350, 400], "Ni in a cycle": [0.014, 0.0053, 0.032, 0, 0.019, 0.0071, 0.064], "Si in a cycle": [0.01, 0, 0, 0, 0, 0, 0], "Ni from the precursor alone, with no sink for its carbon": [0, 0.013, 0.01, 0.0056, 0.027, 0.026, 0.13], "Ni from the precursor alone, if its residues can form solids, and its carbon graphite, with no barrier": [0, 0.013, 0.01, 0.0056, 0.027, 0.026, 0.13], "still_changing_in_the_last_cycle": "100 to 125, 200 to 225 and 475 to 575 °C", "earlier_cycles_that_did_grow_where_the_last_doesn't,_if_ten_or_more": {"225 °C": 18, "250 °C": 14, "375 °C": 13}, "C left in broken ligands by its first dose": [17, 14, 16, 17, 17, 17, 17], "at_400_°C_where_the_cycles_give_no_growth": {"left_on_each_nm2": {"Ni*": 7.8, "NiCl*": 4.7, "cyclo[C(CCH2)CCCHCH]*": 2.0, "Ni(cyclo[C(CHCH3)CHCHCHCH])*": 0.5}, "most_limiting_step": "cyclo[C(CHCH3)CHCHCHCH]* → cyclo[C(CHCH3)CHCHCHCH](g), in the dose and purge of Ni(EtCp)2. Its barrier on the bare face is 2.71 eV. Made ten times faster both ways, it raises the growth a few cycles later from 0.063 to 0.2, the most of 9 tried that pile up no residue. Over the last 20 of 200 more cycles the mean growth is 0.2 with that haste, and 0.061 without."}}, "optB88-vdW": {"outcomes": {"50 to 275 °C": "no growth of NiSi", "300 to 650 °C": "unlimited growth, off the film's composition, with solid C favoured"}, "°C": [100, 150, 200, 250, 300, 350, 400], "Ni in a cycle": [0.0098, 0, 0.0058, 0.027, 0.24, 1.7, 8.7], "Si in a cycle": [0, 0, 0, 0, 0, 0, 0], "Ni from the precursor alone, with no sink for its carbon": [0.023, 0.0077, 0, 0.028, 0.24, 1.7, 8.6], "Ni from the precursor alone, if its residues can form solids, and its carbon graphite, with no barrier": [0.023, 0.0077, 0, 0.028, 0.24, 1.7, 8.6], "still_changing_in_the_last_cycle": "50, 125, 200 and 250 °C", "earlier_cycles_that_did_grow_where_the_last_doesn't,_if_ten_or_more": {"150 °C": 24, "175 °C": 10}, "C left in broken ligands by its first dose": [16, 14, 17, 17, 17, 17, 16], "at_275_°C_where_the_cycles_give_no_growth": {"left_on_each_nm2": {"Ni*": 7.0, "NiCl*": 4.4, "Ni(cyclo[C(CHCH3)CHCHCHCH])*": 2.4, "NiCl2*": 0.25}, "most_limiting_step": "cyclo[C(CHCH3)CHCHCHCH]* → cyclo[C(CHCH3)CHCHCHCH](g), in the dose and purge of Ni(EtCp)2. Its barrier on the bare face is 2.36 eV. Made ten times faster both ways, it raises the growth a few cycles later from 0.086 to 0.29, the most of 7 tried that pile up no residue. Over the last 20 of 200 more cycles the mean growth is 0.29 with that haste, and 0.085 without."}}, "RPBE": {"outcomes": {"50 to 650 °C": "no growth of NiSi"}, "°C": [100, 150, 200, 250, 300, 350, 400], "Ni in a cycle": [0, 0, 0, 0, 0, 0, 0], "Si in a cycle": [0, 0, 0, 0, 0, 0, 0], "Ni from the precursor alone, with no sink for its carbon": [0, 0, 0, 0, 0, 0, 0], "Ni from the precursor alone, if its residues can form solids, and its carbon graphite, with no barrier": [0, 0, 0, 0, 0, 0, 0], "C left in broken ligands by its first dose": [0, 0, 0, 0, 0, 0, 0], "at_400_°C_where_the_cycles_give_no_growth": {"left_on_each_nm2": {"Si*": 2.6, "Ni*": 2.2}, "most_limiting_step": "Ni(EtCp)2* → Ni(cyclo[C(CHCH3)CHCHCHCH])(EtCp)* + H*, in the dose and purge of Ni(EtCp)2. Its barrier on the bare face is 0.81 eV. Made ten times faster both ways, it raises the growth a few cycles later from 0.00052 to 0.0055, the most of 10 tried that pile up no residue. Over the last 20 of 200 more cycles the mean growth is 0.015 with that haste, and 0.00059 without."}}, "rev-vdW-DF2, if every adsorbate crowds every other": {"50 to 475 °C": "no growth of NiSi", "500 to 600 °C": "self-limited growth, off the film's composition", "625 °C": "self-limited growth, off the film's composition; a dose converts or removes nearly all of the main solid within reach, so the amounts may depend on that assumed depth", "650 °C": "self-limited growth, off the film's composition"}, "rev-vdW-DF2, if a metal atom can join or leave the film with one halogen, as at a kink": {"50 to 175 °C": "no growth of NiSi", "200 °C": "no growth of NiSi, with solid C favoured", "225 °C": "no growth of NiSi", "250 to 300 °C": "no growth of NiSi, with solid C favoured", "325 to 550 °C": "unlimited growth, off the film's composition, with solid C favoured", "575 to 650 °C": "unlimited growth, off the film's composition, with solid C favoured; the precursor by itself deposits more if its residues can form Ni3C (which is unstable to its elements at 300 °C, and so stands for an impure film)"}}, "one_simulated_cycle": {"about": "Cycle 100 of rev-vdW-DF2's simulation at 325 °C, on each nm². Only the largest amounts are given.", "doses": [{"dose": "Ni(EtCp)2", "gases_given_off_less_taken_up": {"cyclo[C(CHCH3)CHCHCHCH](g)": 0.41, "Ni(EtCp)2(g)": -0.2, "H2(g)": 0.2}, "left_after_its_purge": {"Ni*": 7.8, "NiCl*": 4.7, "Ni(cyclo[C(CHCH3)CHCHCHCH])*": 2.3, "cyclo[C(CCH2)CCCHCH]*": 0.11}, "change_in_solids": {"Ni(s)": 0.2}}, {"dose": "SiH2Cl2", "gases_given_off_less_taken_up": {}, "left_after_its_purge": {"Ni*": 7.8, "NiCl*": 4.7, "Ni(cyclo[C(CHCH3)CHCHCHCH])*": 2.3, "cyclo[C(CCH2)CCCHCH]*": 0.11}, "change_in_solids": {}}]}, "simulated_window_up_to_400_°C": {"rev-vdW-DF2": "none", "r²SCAN+rVV10": "none", "optB88-vdW": "none", "RPBE": "none", "agreement": "No functional has one.", "rev-vdW-DF2, if every adsorbate crowds every other": "none", "rev-vdW-DF2, if a metal atom can join or leave the film with one halogen, as at a kink": "none"}}